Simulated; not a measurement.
{"formula": "GdScSi", "space_group": "I4/mmm", "property": "phonon spectrum", "method": {"name": "harmonic phonons by finite displacements in r²SCAN", "program": "The DFT code for the forces and phonopy 4.13 for the interpolation, with our own scripts for the force constants and sums", "known_error": "In our tests on crystals that r²SCAN makes magnetic metals, the highest optical frequency at Γ, without any longitudinal shift, was typically 4% from the measured one and at worst 19% (12 crystals), but it gave a stable ferromagnet (hcp Co) a large imaginary mode in two programs."}, "notes": ["The force constants are from frozen waves at 10 distinct wavevectors, on a superlattice that is at least 11 Å across.", "The electrons are smeared by 0.15 eV, which weakens any anomaly that comes from the Fermi surface.", "The sums over the modes are given whether or not the crystal survives to each temperature, and leave out anharmonicity, thermal expansion, the electrons' part and the spins' part.", "The k-points can move a metal's low modes far: in our tests a denser mesh raised one by half in one metal, and made a large imaginary one real in another.", "An instability that the Fermi surface causes between the calculated wavevectors could be missed, as could a weak one to a uniform strain.", "The Debye temperature is that of a Debye spectrum with the same mean frequency, and can lie far from the usual one, which rests on the sound waves.", "The dispersion's lines are in the reciprocal axes of the conventional cell, and run from Γ up to the wave that doubles the primitive cell. A point with * is interpolated, which is least sure for the lowest branches, and can make a real mode imaginary.", "Wavevectors q are in the reciprocal axes of the conventional cell.", "The remaining notes are on the crystal's structure and ground state.", "r²SCAN can choose the wrong magnetic order in a metal."], "structure": {"cell": {"a": 4.225, "c": 15.597}, "sites": [["Gd", "4e", 0, 0, 0.1784], ["Sc", "4c", 0, 0.5, 0], ["Si", "4e", 0, 0, 0.3759]], "relaxed_in": "r²SCAN", "starting_structure": "a calculated one from the Materials Project"}, "values": {"has_imaginary_modes": false, "highest_frequency_cm-1": 303, "optical_frequencies_at_gamma_cm-1": [90, 90, 116, 128, 128, 129, 170, 226, 226, 234, 234, 266, 266, 272, 281], "frequencies_at_zone_boundary_cm-1": {"q = (0, 0, 1)": [56, 56, 62, 62, 94, 101, 121, 133, 133, 152, 226, 226, 233, 233, 261, 261, 279, 281], "q = (1/2, 1/2, 0)": [80, 80, 82, 96, 97, 105, 107, 107, 145, 148, 235, 237, 238, 238, 242, 252, 262, 303], "q = (1/2, 0, 1/2)": [85, 92, 93, 93, 100, 106, 140, 149, 179, 191, 193, 214, 227, 245, 253, 255, 258, 283]}, "dispersion_cm-1": {"(ζ, 0, 0)": {"ζ = 0": [0, 0, 0, 90, 90, 116, 128, 128, 129, 170, 226, 226, 234, 234, 266, 266, 272, 281], "ζ = 1/4*": [57, 63, 79, 90, 94, 110, 134, 146, 149, 164, 227, 227, 229, 242, 253, 256, 265, 285], "ζ = 1/2": [85, 92, 93, 93, 99, 107, 140, 149, 179, 191, 193, 214, 227, 245, 253, 254, 258, 283], "ζ = 3/4*": [65, 76, 78, 84, 105, 109, 129, 149, 149, 151, 227, 228, 228, 242, 252, 254, 268, 284], "ζ = 1": [56, 56, 62, 62, 94, 101, 121, 133, 133, 152, 226, 226, 233, 233, 261, 261, 279, 281]}, "(ζ, ζ, 0)": {"ζ = 0": [0, 0, 0, 90, 90, 116, 128, 128, 129, 170, 226, 226, 234, 234, 266, 266, 272, 281], "ζ = 1/8*": [35, 41, 67, 90, 91, 113, 126, 132, 148, 166, 226, 229, 234, 238, 254, 261, 268, 285], "ζ = 1/4": [60, 77, 89, 93, 94, 111, 118, 138, 158, 185, 195, 234, 242, 243, 244, 256, 260, 293], "ζ = 3/8*": [73, 83, 96, 97, 101, 103, 108, 128, 143, 150, 227, 237, 239, 243, 245, 254, 256, 299], "ζ = 1/2": [80, 80, 82, 96, 97, 105, 107, 107, 145, 148, 235, 237, 238, 238, 242, 252, 262, 303]}, "(0, 0, ζ)": {"ζ = 0": [0, 0, 0, 90, 90, 116, 128, 128, 129, 170, 226, 226, 234, 234, 266, 266, 272, 281], "ζ = 1/4*": [16, 16, 30, 87, 87, 115, 128, 129, 129, 168, 226, 226, 234, 234, 265, 265, 272, 281], "ζ = 1/2": [31, 31, 57, 81, 81, 112, 125, 131, 131, 162, 226, 226, 234, 234, 264, 264, 275, 282], "ζ = 3/4*": [45, 45, 71, 71, 80, 107, 122, 132, 132, 156, 226, 226, 233, 233, 262, 262, 278, 282], "ζ = 1": [56, 56, 62, 62, 94, 101, 121, 133, 133, 152, 226, 226, 233, 233, 261, 261, 279, 281]}}, "density_of_states": {"bin_width_cm-1": 20, "percent_of_modes": [0, 0, 2, 6, 17, 10, 7, 9, 3, 2, 3, 13, 20, 3, 5, 0]}, "mean_frequency_cm-1": 172, "mean_frequency_by_element_cm-1": {"Gd": 95, "Sc": 181, "Si": 238}, "debye_temperature_of_the_mean_frequency_K": 329, "widest_gap_cm-1": 0, "zero_point_energy_meV_per_atom": 31.9, "vibrational_free_energy_meV_per_atom": {"50 K": 31, "100 K": 28, "200 K": 9, "298 K": -20, "600 K": -153, "1000 K": -389}, "vibrational_entropy_J_per_K_mol_atoms": {"50 K": 3.3, "100 K": 11.0, "200 K": 24.1, "298 K": 33.1, "600 K": 50.0, "1000 K": 62.6}, "isochoric_heat_capacity_J_per_K_mol_atoms": {"50 K": 7.1, "100 K": 15.4, "200 K": 21.7, "298 K": 23.4, "600 K": 24.5, "1000 K": 24.8}, "isochoric_specific_heat_at_298_K_J_per_g_K": 0.304, "mean_on_site_force_constant_N_per_m": {"Gd": 91, "Sc": 96, "Si": 97}, "rms_displacement_along_one_axis_at_298_K_Å": {"Gd": 0.08, "Sc": 0.089, "Si": 0.082}, "rms_displacement_along_one_axis_at_0_K_Å": {"Gd": 0.035, "Sc": 0.049, "Si": 0.052}, "rms_displacement_by_axis_at_298_K_Å": {"Gd": {"c": 0.073, "perpendicular to c": 0.084}, "Sc": {"c": 0.098, "perpendicular to c": 0.084}, "Si": {"c": 0.079, "perpendicular to c": 0.084}}}, "ground_state": {"method": "r²SCAN", "program": "dft", "energy_above_hull_meV_per_atom": 0, "magnetic_order": "ferromagnetic"}, "notes_on_the_results": {"notes": ["The zone's boundary is listed only where a wave doubles the cell. The softest mode there has 57% of its kinetic energy on Gd, 28% on Sc and 15% on Si, and moves the atoms mostly perpendicular to c.", "The spectrum has no gap wider than 6 cm⁻¹.", "The forces are those of its calculated ferromagnetic order at 0 K."]}, "run_times": {"this_property": ["r²SCAN single point (6 atoms, 1,024 k-points, spin-polarised): 28 s on 4 vCPUs (AMD EPYC).", "r²SCAN single point, 39 runs (spin-polarised): from 39 s (6 atoms, 1,024 k-points) to 11 min (24 atoms, 256 k-points) on 16 vCPUs, summing to 3.0 h.", "phonopy, phonon spectrum and thermal properties from given force constants (6 atoms): 1 s on 4 vCPUs (AMD EPYC).", "phonopy, phonon density of states from given force constants (6 atoms): 1 s on 4 vCPUs (AMD EPYC).", "phonopy, phonon dispersion from given force constants (6 atoms): 1 s on 4 vCPUs (AMD EPYC).", "Together these used 48 vCPU-hours."]}}